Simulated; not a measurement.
{"formula": "LaOF", "space_group": "P4/nmm", "property": "point defect", "of": {"defect": "Hf on La's site"}, "method": {"name": "r²SCAN supercell at one k-point, searched from several starting structures in PBEsol, corrected for its size, and set against HSE06's band edges", "program": "VASP 6.6.1, with our DFT code for the band edges and the permittivity, and pydefect 0.10.1 for the correction", "known_error": "Twenty donors' levels were 0.15 eV from measured ones on average, but the seven deeper than 0.1 eV were 0.4 off and the worst 1.4; formation energies were 0.5 eV off for Schottky and Frenkel pairs, nearly all in halides, and a like calculation of neutral oxygen vacancies was 0.8 eV off."}, "notes": ["Charges from +1 to −1 were calculated, in a supercell of 48 atoms whose images lie 10.0 Å apart. There, at one mean-value k-point, away from Γ, VASP relaxed ten defect structures with PBEsol, and then, with r²SCAN, the best at each charge that the defect held. A relaxation stops, often at its first step in the second functional, once it is predicted to gain under 4 meV more in the first or 8 meV in the second, and that gain is counted. One that runs out of steps may have up to 50 meV left. The size correction (after Kumagai and Oba) uses a static permittivity of 11.1 to 15.7 by axis.", "The remaining notes are on the crystal's structure and ground state.", "The gap in r²SCAN is typically 20 to 30% too narrow, by our tests."], "caution": "Some of these results are doubtful; see the notes after them.", "values": {"host_band_gap_eV": 6.36, "stable_charges": [1, 0, -1], "transition_levels": [{"charges": "+1/0", "above_valence_band_eV": 4.74, "below_conduction_band_eV": 1.62}, {"charges": "0/-1", "above_valence_band_eV": 4.87, "below_conduction_band_eV": 1.5}], "formation_energy_with_fermi_level_at_valence_band_top_eV": {"+1": -3.11, "0": 1.63, "-1": 6.5}, "formation_energy_with_fermi_level_in_mid_gap_eV": 0.07, "growth_for_these_energies": {"favours_the_defect": "most", "chemical_potentials_from_elements_at_0_K_eV": {"Hf": -0.06, "La": -1.14}, "in_equilibrium_with": ["solid LaF₃ from the Materials Project", "solid Hf₆O (structure by analogy)", "solid La₂Hf₂O₇ from the Materials Project"]}, "unpaired_electrons": {"+1": 0, "0": 1, "-1": 0}, "capture_of_a_carrier": {"charge_before": 0, "captures": "hole", "zero_phonon_line_eV": 4.74, "relaxation_energy_eV": 2.03, "mean_phonon_energy_meV": 35, "huang_rhys_factor": 58.0, "classical_barrier_to_nonradiative_capture_eV": 0.91, "emission_peak_if_radiative_eV": 2.71, "emission_width_at_300_K_eV": 0.82}}, "structure": {"origin_choice": 2, "cell": {"a": 4.076, "c": 5.827}, "sites": [["La", "2c", 0.25, 0.25, 0.2156], ["O", "2a", 0.75, 0.25, 0], ["F", "2b", 0.75, 0.25, 0.5]], "relaxed_in": "r²SCAN", "starting_structure": "a calculated one from the Materials Project"}, "ground_state": {"method": "r²SCAN", "program": "our DFT code", "energy_above_hull_meV_per_atom": 0, "magnetic_order": "none"}, "notes_on_the_results": {"notes": ["Aligned by the mean electrostatic potential, HSE06's valence-band top lies 0.66 eV below r²SCAN's, and its conduction-band bottom 0.63 eV above r²SCAN's, whose gap is 5.08 eV with the supercell's settings. Unless it is said below, a deep level stays put while those edges move, so its depth changes by that edge's shift.", "At a charge of +1, it has 4 O at 2.04 to 2.11 Å and 2 F at 2.18 to 2.28 Å, where La had 4 O at 2.39 Å and 4 F at 2.63 Å (of which 2 F are now 3.08 to 3.38 Å away), and lies 0.4 Å off the site. At a charge of 0, with one unpaired electron and 82% of the atoms' spin on one Hf, it has 4 O at 2.03 Å, where La had 4 O at 2.39 Å and 4 F at 2.63 Å (of which 4 F are now 3.38 Å away), and lies 0.7 Å off the site. At a charge of −1, it has 4 O at 2.04 Å, where La had 4 O at 2.39 Å and 4 F at 2.63 Å (of which 4 F are now 3.56 to 3.60 Å away), and lies 0.9 Å off the site.", "At a charge of 0 the defect can capture a hole from the valence-band top, which frees 4.74 eV. The atoms then move, by 8.5 amu^½ Å in mass-weighted distance, and give 2.03 eV to phonons, so the emission peaks at 2.71 eV. Of that relaxation, 0.56 eV is the correction for the cell's size, mostly for the ions' polarisation beyond it. The motion and its forces are only those within the cell. By the forces that set off that motion, the phonons' mean energy is 35 meV, and so the Huang–Rhys factor is 58. That makes the band 0.63 eV wide at half its height in the cold, and 0.82 eV at 300 K. The two states' parabolas cross 0.91 eV up, which is the classical barrier to capture without light. Any error in HSE06's gap passes into these energies. Stiff modes rule the phonons' mean energy, so the Huang–Rhys factor is a lower bound. The hole is taken from its band's edge, though by this method it first traps itself in this crystal, by 0.68 eV, which would lower the zero-phonon line by as much. In our tests in GaN, this method's emission peaks were 0.15 to 0.9 eV too low.", "Where Hf has a partly filled d or f shell, its levels are less sure, since r²SCAN misplaces such a shell. Much of the conduction-band bottom lies on La, whose 4f levels r²SCAN misplaces, so the defect's levels are less sure than usual.", "F₂ and O₂ are taken as no richer than at 1000 K and 1 bar, and all else is at 0 K. With the Fermi level less than 3.11 eV above the valence-band top its energy is below zero, so it would form until it had pushed the Fermi level back.", "The charge 0 is stable by only 0.06 eV, which is within this method's error, so it may not be stable at all. Places off the site weren't searched at a charge of +1, and so small an ion may lie lower at one. Only the nearest neighbours are listed, so longer bonds may be left out. HSE06 often makes so wide a gap too narrow, by a few tenths of an eV or, in the widest, by over 2 eV, so levels may lie further from one edge or both than is given, and one just inside the true gap may be missed. The edges' error also passes into the formation energies of charged states, and of those with a shallow or localised carrier."]}, "run_times": {"this_property": ["Our DFT code, r²SCAN single point (6 atoms, 96 k-points): 8 s on 4 vCPUs (Intel Xeon).", "Our DFT code, HSE06 single point with band energies (6 atoms, 64 k-points, bands at 4 k-points): 23 s on 16 vCPUs (AMD EPYC).", "Our DFT code, r²SCAN single point with band energies (6 atoms, 245 k-points, bands at 4 k-points): 9 s on 4 vCPUs (Intel Xeon).", "Our DFT code, r²SCAN DFPT Γ-point phonons, permittivity and Born charges with their ground state (6 atoms, 96 k-points, further k-points of its own for the field's response): 34 s on 4 vCPUs (Intel Xeon).", "pydefect, finite-size charge corrections, 11 runs: 2 to 3 s each on 4 vCPUs, summing to 27 s.", "Its runs, timed or not, include those on the perfect crystal, and any on an element, but not those behind its hull of competing phases."]}}